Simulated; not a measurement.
{"formula": "Cd4P2I3", "space_group": "Pbca", "property": "relaxed structure and ground state", "method": {"name": "PBE", "program": "VASP 6.6.1", "in_general": "The crystal is relaxed with density functional theory in VASP, a plane-wave PAW code, using PBE, a GGA functional, with spin. DFT starts from a learned potential's guess (PET-MAD or PET-OMat) where that lies near the starting structure, and from the starting structure too where the guess goes far. A few collinear magnetic orders are tried wherever a moment survives, and the relaxation keeps the starting symmetry unless such an order lowers it. All this is at 0 K, for perfectly ordered crystals, without zero-point energy, spin–orbit coupling, a Hubbard U or long-range dispersion forces. VASP gives the energies, forces and stresses, and our own optimiser moves the atoms and the cell, with the stress corrected for the finite cutoff.", "caveats": ["Spin–orbit coupling, which is left out, may narrow this gap. In our tests on 207 iodides, pooled over methods from PBE and r²SCAN to hybrids and G₀W₀, it took 0.2 eV off the gap in the median, and up to 0.5."]}, "structure": {"cell": {"a": 12.781, "b": 13.213, "c": 12.894}, "sites": [["Cd", "8c", 0.042, 0.2143, 0.0669], ["Cd", "8c", 0.0858, 0.0614, 0.7912], ["Cd", "8c", 0.094, 0.516, 0.9303], ["Cd", "8c", 0.2035, 0.5875, 0.5753], ["P", "8c", 0.0523, 0.5465, 0.4518], ["P", "8c", 0.0955, 0.1039, 0.5976], ["I", "8c", 0.0636, 0.7414, 0.6751], ["I", "8c", 0.1833, 0.0748, 0.2473], ["I", "8c", 0.2477, 0.6779, 0.9303]], "relaxed_in": "PBE", "starting_structure": "a measured one from the Crystallography Open Database", "before_relaxation": {"space_group": "Pbca", "cell": {"a": 12.654, "b": 12.89, "c": 12.725}, "sites": [["Cd", "8c", 0.041, 0.2146, 0.0735], ["Cd", "8c", 0.0881, 0.0579, 0.7902], ["Cd", "8c", 0.0947, 0.5178, 0.9304], ["Cd", "8c", 0.2032, 0.5928, 0.5745], ["P", "8c", 0.0531, 0.5476, 0.452], ["P", "8c", 0.0964, 0.102, 0.5982], ["I", "8c", 0.0631, 0.7485, 0.676], ["I", "8c", 0.1828, 0.0748, 0.247], ["I", "8c", 0.2471, 0.6812, 0.9296]]}}, "values": {"volume_Å3_per_atom": 30.24, "density_g_per_cm3": 5.44, "formation_energy_eV_per_atom": -0.353, "band_gap_eV": 1.41, "least_direct_gap_eV": 1.41, "magnetic_order": "none"}, "measured": ["Measured at an unlisted temperature: a = 12.654 Å, b = 12.890 Å and c = 12.725 Å (Rebbah et al., Acta Crystallographica B, 1980; COD 1001135). The relaxed volume is 4.9% larger. In the measured cell, the relaxed fractional coordinates put every atom within 0.10 Å of its measured place."], "notes_on_the_results": {"notes": ["Relaxed Cd₄P₂I₃: space group Pbca, 72 atoms in the primitive cell, 30.24 Å³ per atom, 5.44 g/cm³", "Neighbours: Cd1 has 2 P at 2.53 Å (167° apart) and 4 I at 3.25 to 3.64 Å [1 more I at 3.97 Å]. Cd2 has 2 P at 2.55 and 2.56 Å (157° apart) and 3 I (1 at 3.08, 1 at 3.18 and 1 at 3.50 Å) [1 more I at 3.91 Å]. Cd3 has 2 P at 2.68 and 2.71 Å, 2 I at 2.88 and 2.90 Å and 2 Cd at 3.03 and 3.47 Å [CdP₂I₂, with angles of 92 to 116°]. Cd4 has 2 P at 2.56 and 2.59 Å (146° apart), 3 I (1 at 3.00, 1 at 3.10 and 1 at 3.66 Å) and 1 Cd at 3.47 Å [1 more P at 3.73 Å]. P1 has 1 P at 2.20 Å and 3 Cd (1 at 2.53, 1 at 2.55 and 1 at 2.56 Å). P2 has 5 Cd at 2.53 to 2.71 Å. I1 has 4 Cd at 3.00 to 3.64 Å. I2 has 4 Cd (2 at 2.88 to 3.10 and 2 at 3.47 to 3.50 Å, the nearest two 109° apart). I3 has 4 Cd (3 at 2.90 to 3.25 and 1 at 3.66 Å).", "Formation energy: −0.353 eV per atom, from hcp Cd (space group P6_3/mmc), black P (space group Cmce; measured enthalpies usually start from red P or else from white P, which lies higher) and solid I₂ (space group Cmce).", "Magnetism: no moments survive from a start with parallel spins.", "Band gap (PBE): 1.41 eV, direct, at Γ. The valence bands are as high at a point near k = (0.31, 0, 0.49), to within 0.01 eV. Spin–orbit coupling, which is left out, may narrow this gap. In our tests on 207 iodides, pooled over methods from PBE and r²SCAN to hybrids and G₀W₀, it took 0.2 eV off the gap in the median, and up to 0.5. Here k is in the reciprocal axes of the conventional cell."]}, "run_times": {"this_calculation": ["The learned potential PET-MAD, first guess at the structure, which DFT may not use (72 atoms): 16 s on 4 vCPUs (AMD EPYC).", "VASP, PBE single point, 2 runs (72 atoms): 14 min (2 k-points, spin-polarised, light settings) and 35 min (3×3×3 k-mesh) on 32 vCPUs (Intel Xeon).", "The learned potential PET-OMat, finite-difference Hessian to precondition DFT's relaxation (72 atoms): 18 s on 4 vCPUs (AMD EPYC).", "VASP, PBE relaxation (72 atoms, 2 k-points, 5 steps): 35 min on 32 vCPUs (Intel Xeon).", "VASP, PBE single point with band energies (72 atoms, 4 k-points, bands at 70 k-points): 3.3 h on 32 vCPUs (Intel Xeon).", "Together these used 150 vCPU-hours."]}}